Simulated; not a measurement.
{"formula": "TiTa3O6", "space_group": "R-3", "property": "surface energy and band edges", "of": {"face": "(1 1 -2 0)", "termination": "O, with O (out of TaO2) at 0.34 Å, TaO (out of TaO2) at 1.14 Å and TaO at 1.78 Å beneath it as cut"}, "method": {"name": "r²SCAN+U (U = 1.4 eV on Ti) on a slab, with HSE06 for the band edges that are marked so", "program": "dft", "known_error": "In our tests on ten faces, ionisation energies were on average 0.4 eV off in HSE06 and 0.8 in r²SCAN, and up to 1.1 and 1.7 too low (MgO), and seven faces' affinities 0.3 and 0.4 eV off on average, and up to 0.9 and 1.2; the surface energy is untested. No slab in those tests had a U."}, "notes": ["The band edges are the crystal's own, and leave out the face's states in the gap.", "The cut isn't flat, but goes round some atoms.", "The cut breaks 6.1 Ta–O (2.21 Å) and 6.1 Ti–O (1.87 Å) bonds per nm², for the two new faces together.", "With a U, the d or f electrons at a face may have several states, and no other was sought.", "The slab is bare and stoichiometric. A learned potential (PET-OMat) chose its cut and starting positions, from which r²SCAN+U relaxed it, with its middle held. A reconstruction may have been missed.", "The values leave out spin–orbit coupling.", "The remaining notes are on the crystal's structure and ground state.", "In our tests on oxides, the gap in r²SCAN with a U missed measured ones by 0.5 eV on average, and was about as often too wide as too narrow."], "structure": {"cell": {"a": 7.911, "c": 14.429}, "sites": [["Ti", "6c", 0, 0, 0.2255], ["Ta", "18f", 0.0223, 0.2162, 0.4226], ["O", "18f", 0.0271, 0.2079, 0.6737], ["O", "18f", 0.0752, 0.2376, 0.1657]], "relaxed_in": "r²SCAN+U (U = 1.4 eV on Ti)", "starting_structure": "a guess, made by putting other elements into another crystal's structure, and relaxing or resizing it with learned potentials", "slab": {"atoms": 100, "thickness_A": 19.8, "surface_cell": {"a": 6.63, "b": 10.32, "gamma": 105.8}}}, "values": {"surface_energy_J_per_m2": 1.29, "ionisation_energy_eV": 5.15, "electron_affinity_eV": 4.41, "ionisation_energy_hse06_eV": 5.47, "electron_affinity_hse06_eV": 4.21, "gap_at_face_eV": 0.59, "filled_surface_states_above_valence_top_eV": 0.15, "tensile_surface_stress_averaged_over_directions_N_per_m": -0.3, "outer_atoms_move_out_from_slab_middle_A": {"O": -0.14}}, "ground_state": {"method": "r²SCAN+U", "program": "dft", "energy_above_hull_meV_per_atom": 10, "magnetic_order": "none"}, "run_times": {"this_property": ["The learned potential PET-OMat, first guess at the structure, which DFT may not use (20 atoms): 8 s on 4 vCPUs (AMD EPYC).", "The learned potential PET-OMat, screening and relaxations of candidate slabs, 4 runs: from 2.2 min (at most 128 atoms, 1 face) to 7.7 min (at most 128 atoms, 14 faces) on 16 vCPUs (AMD EPYC), summing to 16 min.", "r²SCAN+U relaxation in a fixed cell, 9 runs (cell with vacuum): from 44 s (60 atoms, 16 k-points, 4 steps) to 7.9 min (160 atoms, 12 k-points, 7 steps) on 16 vCPUs (AMD EPYC), summing to 29 min.", "r²SCAN+U single point, 14 runs: from 13 s (40 atoms, 9 k-points, cell with vacuum) to 5.8 min (160 atoms, 27 k-points, cell with vacuum) on 16 vCPUs (AMD EPYC), summing to 19 min.", "r²SCAN+U single point, 2 runs (20 atoms): 40 s (135 k-points) and 44 s (150 k-points) on 4 vCPUs (AMD EPYC).", "r²SCAN+U single point with band energies, 3 runs (cell with vacuum): from 63 s (60 atoms, 25 k-points, bands at 20 k-points) to 4.2 min (160 atoms, 10 k-points, bands at 11 k-points) on 16 vCPUs (AMD EPYC), summing to 7.0 min.", "r²SCAN+U single point with band energies, 2 runs (20 atoms, bands at 1 k-point): 10 s (4×4×4 k-mesh) and 12 s (80 k-points) on 4 vCPUs (AMD EPYC).", "HSE06 single point (20 atoms, 4×4×4 k-mesh): 24 s on 16 vCPUs (AMD EPYC).", "HSE06 single point, 4 runs (cell with vacuum): from 65 s (40 atoms, 9 k-points) to 18 min (100 atoms, 8 k-points) on 16 vCPUs (AMD EPYC), summing to 27 min.", "Together these used 26 vCPU-hours.", "These runs were for 4 cuts of its faces together."]}}